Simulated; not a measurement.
{"reaction": "Zr(iBu)(NMe2)3 → Zr(NMe2)3 + iBu", "what": "Loss of iBu from tris(dimethylamido)(isobutyl)zirconium as a radical, in the gas", "ligands": {"iBu": "isobutyl", "NMe2": "dimethylamido"}, "about": "Each species is calculated as one uncharged molecule in vacuum, in its lowest form found, whatever its form in a real solid, liquid or vapour. Molecules are chosen to fill series, and some have never been made.", "series": ["Loss of iBu from M(iBu)(NMe2)3 as a radical, in the gas", "Loss of X from Zr(NMe2)3X as a radical, in the gas", "Loss of iBu from Zr(iBu)Z3 as a radical, in the gas"], "method": {"program": "The DFT code, in Gaussian basis sets, with all electrons and scalar relativity (X2C).", "structures": "Shapes, conformers and spins were searched with the learned potential OrbMol-v2. The lowest few of each spin were then relaxed in PBE0-D3(BJ), which also gave the harmonic vibrations. That used x2c-TZVPPall on C and H, and the energies' basis on other atoms.", "energies": "Single points on those structures, each with a search for lower electronic states, in x2c-TZVPPall (quadruple zeta from K on) with added diffuse functions, and with no counterpoise correction. Open shells are unrestricted, and so is a singlet where that lowers it. Each species has the spin that is lowest in ωB97M-V, which is the main method. ωB97M(2) is a double hybrid. Its second-order term can fail badly for a partly filled d shell, above all in the first row.", "CCSD(T)": "On restricted Hartree–Fock orbitals, in x2c-TZVPPall, plus MP2's change on going to x2c-QZVPPall with added diffuse functions. Hf to Hg instead have cc-pwCVTZ-PP and cc-pwCVQZ-PP, with core potentials. The valence is correlated, with any shells just under it, and the rest is frozen. It isn't extrapolated to a complete basis.", "thermal_terms": "An ideal gas at 1 bar, of rigid rotors with PBE0-D3(BJ)'s unscaled harmonic vibrations. The entropy of modes under about 100 cm⁻¹ is damped by Grimme's formula. Only one conformer counts, so entropies and free energies of floppy molecules are rough. All the methods share these terms, and the spin–orbit shift.", "charges_and_bond_orders": "Intrinsic charges and spin populations come from the DFT code's own form of intrinsic atomic orbitals, and bond orders are Wiberg–Mayer indices in similar orbitals.", "spin_orbit_coupling": "Its shift is that of self-consistent two-component PBE0, in a triple-zeta basis with spin–orbit core potentials on heavy atoms. A light degenerate radical has its first-order lowering instead, and a free F, Cl or Br atom has its hydride's shift plus that lowering (an atom's from the DFT code's built-in PBE atom)."}, "check_against_measurements": "This reaction counts as unchecked, as the check had too few cases like it. On 30 measured transition metals' bond enthalpies (nearly all to F, Cl or methyl, and none of them to Zr or Hf), ωB97M-V is off by a mean of 18 kJ/mol (4.8%), and passes the marks that were set beforehand.", "check_of_the_search": "Of 139 random reactions that were searched again, with 2.5 times the effort and other random starts, 0 of 263 species and 2 of 32 saddles came out over 4 kJ/mol lower. The largest fall in a barrier was 41 kJ/mol (13%). The reaction enthalpies moved by a mean of 0.1 kJ/mol (0.04%). That leaves out 1 whose repeat hadn't ended.", "products_less_reactants": {"enthalpy_at_298_K_kJ_per_mol": {"ωB97M-V": 299.0, "PBE0-D3(BJ)": 280.9, "r²SCAN-D4": 266.9, "ωB97M(2)": 297.0, "CCSD(T)": 295.4}, "agreement": "The 5 values agree on its sign. They span 32 kJ/mol, or 11% of ωB97M-V's.", "its_parts_kJ_per_mol": {"ωB97M-V electronic energy": 306.8, "spin–orbit shift": 0.0, "PBE0-D3(BJ) zero-point energy": -9.1, "heating to 298 K": 1.4}, "PBE0-D3(BJ)_entropy_at_298_K_J_per_mol_K": 194, "ωB97M-V_Gibbs_energy_at_1_bar_kJ_per_mol": {"298 K": 241, "500 K": 200, "700 K": 158}, "D3(BJ)_dispersion's_part_of_PBE0's_value_kJ_per_mol": 25.3}, "the_broken_bond_in_PBE0-D3(BJ)": {"ligand": "iBu", "distances_Å": {"Zr–C": 2.27}, "bond_order": 0.77, "relaxed_force_constant_N_per_m": 158, "ligand's_intrinsic_charge_e": -0.44, "ligand's_Bader_charge_e": -0.59, "electronic_energy_to_part_the_unrelaxed_fragments_kJ_per_mol": 341, "their_relaxation_afterwards_kJ_per_mol": {"the rest": -11, "the ligand": -41}}, "ceilings_on_the_rate": {"method": "A rough ceiling, as no path was searched: the equilibrium constant, times the rate at which the two products would rejoin if every collision of hard spheres 5 Å across did so, and at most kT/h. A barrier to rejoining, a change of spin or the need to line up makes the real rate lower, perhaps by powers of ten. It's the forward rate alone, in the high-pressure limit, so a small molecule at a reactor's pressure can be far slower, and a surface far faster. The rates aren't checked against measurements, and an error of 10 kJ/mol changes one 8-fold at 300 °C. The methods share their entropies, whose error can be tenfold too, and isn't in the spread.", "200 °C": {"log10_of_the_rate_per_s": {"ωB97M-V": -12.9, "PBE0-D3(BJ)": -10.9, "r²SCAN-D4": -9.3, "ωB97M(2)": -12.7, "CCSD(T)": -12.5}, "spread_across_methods_in_powers_of_ten": 3.6, "in_ωB97M-V": {"set_by": "the products' parting", "ΔH_kJ_per_mol": 298, "log10_of_the_prefactor_of_exp(−ΔH/RT)_per_s": 20.0}}, "300 °C": {"log10_of_the_rate_per_s": {"ωB97M-V": -7.1, "PBE0-D3(BJ)": -5.4, "r²SCAN-D4": -4.2, "ωB97M(2)": -6.9, "CCSD(T)": -6.8}, "spread_across_methods_in_powers_of_ten": 2.9, "in_ωB97M-V": {"set_by": "the products' parting", "ΔH_kJ_per_mol": 297, "log10_of_the_prefactor_of_exp(−ΔH/RT)_per_s": 19.9}}, "400 °C": {"log10_of_the_rate_per_s": {"ωB97M-V": -3.0, "PBE0-D3(BJ)": -1.6, "r²SCAN-D4": -0.5, "ωB97M(2)": -2.9, "CCSD(T)": -2.7}, "spread_across_methods_in_powers_of_ten": 2.5, "in_ωB97M-V": {"set_by": "the products' parting", "ΔH_kJ_per_mol": 295, "log10_of_the_prefactor_of_exp(−ΔH/RT)_per_s": 19.9}}}, "species": [{"species": "Zr(iBu)(NMe2)3", "name": "tris(dimethylamido)(isobutyl)zirconium", "formula": "C10H27N3Zr", "spin": "singlet", "starts_relaxed": {"by the learned potential": 40, "by DFT, until clearly higher": 2}, "in_PBE0-D3(BJ)": {"bonds_to_the_centre": [{"ligand": "iBu", "count": 1, "distances_Å": {"Zr–C": 2.27}, "bond_order": 0.77, "relaxed_force_constant_N_per_m": 158, "ligand's_intrinsic_charge_e": -0.44}, {"ligand": "NMe2", "count": 3, "distances_Å": {"Zr–N": 2.037}, "bond_order": 0.99, "relaxed_force_constant_N_per_m": 287, "ligand's_intrinsic_charge_e": -0.31}], "angles_degrees": {"C–Zr–N": [104, 106, 107], "N–Zr–N": [113]}, "centre's_charge_e": {"intrinsic": 1.35, "Bader": 2.32}, "dipole_moment_D": 1.65, "highest_filled_level_eV": -5.89, "orbital_gap_eV": 5.57, "zero_point_energy_kJ_per_mol": 954.7, "entropy_at_298_K_J_per_mol_K": 646, "strongest_harmonic_infrared_bands_[cm⁻¹,km/mol]": [[979, 352], [1292, 163], [2967, 612], [3006, 312], [3043, 142]], "atoms_Å": "Zr 0.000 0.000 0.000; C -1.901 -2.336 3.569; C -1.777 -1.758 2.163; C -3.093 -1.113 1.750; C -0.614 -0.773 2.045; H -2.097 -1.537 4.290; H -2.717 -3.062 3.640; H -0.977 -2.834 3.871; H -1.590 -2.601 1.483; H -3.322 -0.269 2.407; H -3.053 -0.723 0.729; H -3.926 -1.818 1.814; H -0.820 0.100 2.687; H 0.294 -1.229 2.470; C 1.518 -2.230 -1.712; N 0.330 -1.646 -1.152; C -0.856 -2.417 -1.434; H 1.701 -3.242 -1.322; H 2.393 -1.619 -1.480; H 1.454 -2.312 -2.806; H -1.744 -1.955 -0.981; H -0.793 -3.438 -1.031; H -1.051 -2.497 -2.513; C 2.010 2.473 0.265; N 1.690 1.075 0.363; C 2.778 0.286 0.885; H 1.160 3.035 -0.128; H 2.861 2.649 -0.408; H 2.275 2.902 1.242; H 3.670 0.333 0.243; H 2.494 -0.772 0.963; H 3.075 0.607 1.893; C -1.829 2.272 0.183; N -1.532 1.154 -0.679; C -2.457 1.031 -1.771; H -1.120 2.323 1.020; H -2.833 2.196 0.624; H -1.768 3.233 -0.348; H -2.455 1.925 -2.410; H -2.198 0.177 -2.400; H -3.490 0.889 -1.417"}}, {"species": "Zr(NMe2)3", "name": "tris(dimethylamido)zirconium", "formula": "C6H18N3Zr", "spin": "doublet", "⟨S²⟩_in_ωB97M-V": 0.752, "starts_relaxed": {"by the learned potential": 32, "by DFT, until clearly higher": 1}, "in_PBE0-D3(BJ)": {"bonds_to_the_centre": [{"ligand": "NMe2", "count": 3, "distances_Å": {"Zr–N": 2.038}, "bond_order": 1.01, "relaxed_force_constant_N_per_m": 280, "ligand's_intrinsic_charge_e": -0.32}], "angles_degrees": {"N–Zr–N": [120]}, "centre's_charge_e": {"intrinsic": 0.97, "Bader": 1.82}, "centre's_intrinsic_spin_population": 1.06, "dipole_moment_D": 0.15, "highest_filled_level_eV": -3.89, "orbital_gap_eV": 3.01, "zero_point_energy_kJ_per_mol": 639.4, "entropy_at_298_K_J_per_mol_K": 526, "strongest_harmonic_infrared_bands_[cm⁻¹,km/mol]": [[549, 135], [982, 383], [1288, 153], [2968, 727], [3006, 228]], "atoms_Å": "Zr 0.000 0.000 0.000; C 1.768 2.464 -0.883; N 0.737 1.900 -0.054; C 0.171 2.877 0.843; H 2.158 1.722 -1.584; H 1.389 3.305 -1.481; H 2.613 2.841 -0.289; H 0.935 3.313 1.503; H -0.584 2.424 1.495; H -0.311 3.705 0.303; C -2.217 -1.719 1.071; N -1.838 -0.353 0.808; C -2.877 0.574 1.168; H -1.401 -2.409 0.830; H -3.095 -2.025 0.484; H -2.457 -1.877 2.132; H -3.108 0.536 2.243; H -2.591 1.600 0.924; H -3.810 0.362 0.627; C 2.380 -1.300 -1.291; N 0.989 -1.499 -0.965; C 0.509 -2.780 -1.409; H 2.557 -1.315 -2.376; H 3.017 -2.074 -0.840; H 2.740 -0.338 -0.911; H -0.555 -2.899 -1.192; H 0.632 -2.901 -2.495; H 1.046 -3.610 -0.926"}}, {"species": "iBu", "name": "isobutyl radical", "formula": "C4H9", "smiles": "[CH2]C(C)C", "spin": "doublet", "⟨S²⟩_in_ωB97M-V": 0.753}], "run_times": ["search over shapes, conformers and spins, with the learned potential OrbMol-v2, 3 runs (13 to 41 atoms): 25 to 714 s each on 4 vCPUs (AMD EPYC).", "PBE0-D3(BJ) relaxations and vibrations, in the DFT code, 2 runs (28 to 41 atoms): 262 to 915 s each on 16 vCPUs (AMD EPYC).", "single points in four functionals, with PBE0's charges and bond orders, in the DFT code, 2 runs (28 to 41 atoms): 202 to 361 s each on 16 vCPUs (AMD EPYC).", "PBE0-D3(BJ) relaxations and vibrations, in the DFT code (13 atoms): 43 s on 4 vCPUs (AMD EPYC).", "single points in four functionals, with PBE0's charges and bond orders, in the DFT code (13 atoms): 35 s on 4 vCPUs (AMD EPYC).", "PBE0 single points without and with spin–orbit coupling, in the DFT code (41 atoms): 32 s on 16 vCPUs (AMD EPYC).", "CCSD(T) in a triple-zeta basis, and MP2 in a quadruple-zeta one, in the DFT code, 2 runs (28 to 41 atoms): 113 to 123 s each on one H200.", "PBE0 single points without and with spin–orbit coupling, in the DFT code (28 atoms): 133 s on 8 vCPUs (AMD EPYC).", "PBE0 single points without and with spin–orbit coupling, in the DFT code (13 atoms): 27 s on 4 vCPUs (AMD EPYC).", "CCSD(T) in a triple-zeta basis, and MP2 in a quadruple-zeta one, in the DFT code (13 atoms): 80 s on 8 vCPUs (AMD EPYC).", "PBE0-D3(BJ) single points of the two unrelaxed fragments, in the DFT code (28 atoms): 24 s on 16 vCPUs (AMD EPYC)."]}